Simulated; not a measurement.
{"material": "Hf0.5Zr0.5O2 with Mg on 6.25% of the cation sites and compensating vacancies on 3.12% of the O sites, as a (111) film at +2% biaxial strain", "series": ["Hf0.5Zr0.5O2 with n Mg on cation sites and n anion vacancies, in a cell of 32 formula units, as a (111) film at +2% strain: the number n changes", "Hf0.5Zr0.5O2 with 2 X on cation sites and 2 anion vacancies, in a cell of 32 formula units, as a (111) film at +2% strain: the element X changes", "Hf0.5Zr0.5O2 with 2 Mg on cation sites and 2 anion vacancies, in a cell of 32 formula units, as a (111) film: the strain changes", "Fluorite oxides with 2 Mg on cation sites and 2 anion vacancies, in a cell of 32 formula units, as a (111) film at +2% strain: the host changes"], "method": "Plane-wave PAW DFT in our DFT code, with static nuclei, in a neutral periodic cell of 32 formula units, Hf15Zr15Mg2O62. Structures were searched with the learned potential PET-MAD, which also proposed the steps, and relaxed on r²SCAN+rVV10's forces at the k-point (¼, ¼, ¼). Values in r²SCAN, PBEsol and LDA are each relaxed again in that functional, on its own lattice, and HSE06's are single points on the r²SCAN+rVV10 structures. Energies, gaps and charges are taken on four k-points that include Γ, after a search for lower electronic states, which also tries spin in the main method, and in the others if the gap is narrow. A gap is between the last filled and the first empty level there, a defect's included. The smooth cutoff is centred at 570 eV, or 510 eV in HSE06. The film is a bulk cell with no surfaces, whose plane is held at this strain from the same composition's stress-free polar phase (positive is tensile). It can stretch and shear out of that plane. The polar phase's long axis is a, its polar and spacer layers alternate along b, and its polar axis is c. Space groups are those of the pure oxides. The starting state was tested for a plateau by relaxing its atoms further, towards 0.001 eV/Å, and then its cell if they moved, and any fall of over 0.5 meV per formula unit was kept. The reversed states and any minimum on a route weren't tested so. The cations are in one fixed quasi-random arrangement. Coordinations are Hoppe's effective ones, with their weighted bond lengths. The dopants' and vacancies' sites aren't searched again in the reversed state, so it can differ in energy. Uniform reversal is a climbing elastic band on which the rows of anions along c are held in step, as is the ions' net shift along a and b. The atoms are otherwise free. A barrier is its top over the starting state. That top wasn't tested for a second unstable direction, so a lower way may lie beside it. The polarisation is half the charge that a reversal moves along c, by Berry phases. Those phases, and the images' and the reversed state's energies, are at (¼, ¼, ¼). The steepest slope is the field along c at which the band's own path would run downhill throughout. Nothing is relaxed in a field, so it only estimates the intrinsic coercive field. Real films switch by nuclei and moving walls, at lower fields. The free path holds no atoms, and its barrier depends on the cell's size. It was searched with PET-MAD, on which its way between the saddles rests. The other methods have only the saddle that is highest in the main one.", "known_errors": ["The checks against measurements give mean differences, for r²SCAN+rVV10 unless another method is named. Our marks were set beforehand. A value's is in brackets, and changes between compositions or stresses have to be within 50% of their size, with 80% going the right way.", "The polarisation by the tetragonal route, against spontaneous ones inferred from Y-doped HfO2 films: 12% off on 3 values (mark 20%). This met our marks.", "That polarisation, against √3 times the remanent one of (111) HfO2 films with Ce, Y or Zr: 2.1 times as large on 5 values (mark 20%); the changes are 46% off; 2 of 2 go the right way. This missed our marks. A remanent value counts only the part of a film that is polar and switches.", "The steepest slope of a uniform reversal's energy against its polarisation, on the route where it's least, against the coercive fields along c of (111) HfO2 films with Ce, Y or Zr: 7.7 times as large on 5 values (mark 50%). This missed our marks. Films switch by nuclei and moving walls.", "Barriers have no measured values. Other dopants weren't checked, nor the effects of vacancies or strain.", "VASP's r²SCAN+rVV10 differs by 4% on 22 barriers (of 74 meV per formula unit on average).", "In undoped crystals, on 24 barriers (of 106 meV per formula unit on average), the differences from the RPA are 5% for r²SCAN+rVV10, 7% for r²SCAN, 5% for PBEsol, 9% for LDA and 12% for HSE06.", "The free path is searched twice, the second time harder, and the lower sound one is kept. ", "Our DFT code warns that the Berry phases' mesh is coarse, but 2×2×4 k-points changed 15 polarisations by 0.3% at most.", "Another quasi-random arrangement of the dopants changed 48 uniform barriers by 11% on average, and 37 meV per formula unit at most."], "starting_state": {"r²SCAN+rVV10": {"a_b_c_A": [5.267, 5.089, 5.089], "angles_deg": [91.7, 91.6, 91.3], "volume_per_cation_site_A3": 34.06, "by_element": {"Mg": {"coordination": 4.8, "bond_A": 2.069, "bader_charge_e": 1.76}, "Hf": {"coordination": 6.5, "bond_A": 2.131, "bader_charge_e": 2.73}, "Zr": {"coordination": 6.5, "bond_A": 2.15, "bader_charge_e": 2.69}, "O": {"coordination": 3.3, "bond_A": 2.138, "bader_charge_e": -1.37}}, "mean_anion_shifts_from_fluorite_A": {"tetragonal_along_a": 0.318, "polar_along_c": 0.222, "antipolar_along_c": 0.235}, "mean_stress_in_the_plane_GPa": 5.7}, "gap_eV": {"r²SCAN+rVV10": 4.27, "HSE06": 5.39}}, "uniform_reversal": {"by the tetragonal structure": {"motion": "The threefold oxygens go back through their fluorite sites, and the same layers end polar.", "barrier_meV_per_formula_unit": {"r²SCAN+rVV10": 19.3, "r²SCAN": 21.6, "HSE06": 19.0}, "HSE06_along_the_band": {"about": "The r²SCAN+rVV10 top is image 3, where the start is 0. HSE06 was run on each inner image whose r²SCAN+rVV10 energy over the start is positive and exceeds 80% of HSE06's at that top, and its highest counts as its top. Its own path wasn't relaxed.", "energy_by_image_meV_per_formula_unit": {"3": 19.0, "9": 16.1}}, "polarisation_uC_per_cm2": {"r²SCAN+rVV10": 41.2, "r²SCAN": 39.7, "PBEsol": 42.1, "LDA": 43.5}, "steepest_slope_as_a_field_there_and_back_MV_per_cm": {"r²SCAN+rVV10": [7.5, 8.7], "r²SCAN": [11.1, 8.9], "PBEsol": [7.7, 9.2], "LDA": [7.0, 9.5]}, "reversed_state's_energy_meV_per_formula_unit": {"r²SCAN+rVV10": -2.0, "r²SCAN": -3.8, "PBEsol": -3.8, "LDA": -2.0}, "r²SCAN+rVV10": {"tetragonal_minimum": "a distorted one, in which only 40% of the Hf and Zr that could have eight bonds keep them", "polarisation_normal_to_the_film_uC_per_cm2": 23.4, "anions'_mean_travel_against_the_cations_A": 0.457, "effective_charge_of_an_anion_over_that_travel_e": -1.98, "images": {"charge_switched_uC_per_cm2": [0.0, 5.7, 11.9, 18.4, 24.5, 30.7, 35.4, 41.4, 49.1, 58.5, 68.3, 76.2, 82.3], "energy_meV_per_formula_unit": [0.0, 5.0, 14.6, 19.3, 2.0, -2.5, 4.7, 13.5, 17.4, 14.4, 4.1, -2.0], "largest_force_left_eV_per_A": 0.03}}, "top": {"r²SCAN+rVV10": {"a_b_c_A": [5.227, 5.108, 5.091], "angles_deg": [91.4, 92.1, 91.5], "volume_per_cation_site_A3": 33.93, "by_element": {"Mg": {"coordination": 4.8, "bond_A": 2.07, "bader_charge_e": 1.77}, "Hf": {"coordination": 6.2, "bond_A": 2.115, "bader_charge_e": 2.73}, "Zr": {"coordination": 6.4, "bond_A": 2.15, "bader_charge_e": 2.69}, "O": {"coordination": 3.2, "bond_A": 2.13, "bader_charge_e": -1.37}}, "mean_anion_shifts_from_fluorite_A": {"tetragonal_along_a": 0.288, "polar_along_c": 0.115, "antipolar_along_c": 0.119}, "mean_stress_in_the_plane_GPa": 3.9}, "gap_eV": {"r²SCAN+rVV10": 4.42, "HSE06": 5.54}}}, "with the layers changing roles": {"motion": "The spacer layers turn polar as the polar ones turn into spacers. Halfway is the Pbcn structure, or the tetragonal one where the antipolar shift vanishes.", "barrier_meV_per_formula_unit": {"r²SCAN+rVV10": 40.4, "r²SCAN": 38.4, "PBEsol": 37.5, "HSE06": 38.3}, "polarisation_uC_per_cm2": {"r²SCAN+rVV10": 40.7, "r²SCAN": 39.0, "PBEsol": 41.3, "LDA": 40.4}, "steepest_slope_as_a_field_there_and_back_MV_per_cm": {"r²SCAN+rVV10": [7.2, 5.4], "r²SCAN": [12.2, 6.2], "PBEsol": [9.2, 5.2], "LDA": [6.0, 2.9]}, "reversed_state's_energy_meV_per_formula_unit": {"r²SCAN+rVV10": 30.9, "r²SCAN": 27.9, "PBEsol": 29.2, "LDA": 34.1}, "antipolar_shift_near_halfway_A": {"r²SCAN+rVV10": 0.01, "r²SCAN": 0.02, "PBEsol": 0.0, "LDA": 0.02}, "r²SCAN+rVV10": {"polarisation_normal_to_the_film_uC_per_cm2": 23.1, "anions'_mean_travel_against_the_cations_A": 0.451, "effective_charge_of_an_anion_over_that_travel_e": -1.98, "images": {"charge_switched_uC_per_cm2": [0.0, 2.9, 5.7, 9.5, 16.4, 23.2, 31.8, 42.4, 50.8, 60.8, 67.1, 76.4, 81.4], "energy_meV_per_formula_unit": [0.0, 1.2, 4.0, 9.0, 23.3, 22.7, 19.0, 29.3, 38.9, 40.4, 35.8, 30.9], "largest_force_left_eV_per_A": 0.06}}, "top": {"r²SCAN+rVV10": {"a_b_c_A": [5.253, 5.094, 5.093], "angles_deg": [91.6, 91.8, 91.4], "volume_per_cation_site_A3": 34.03, "by_element": {"Mg": {"coordination": 4.2, "bond_A": 2.052, "bader_charge_e": 1.77}, "Hf": {"coordination": 6.2, "bond_A": 2.12, "bader_charge_e": 2.73}, "Zr": {"coordination": 6.3, "bond_A": 2.14, "bader_charge_e": 2.69}, "O": {"coordination": 3.2, "bond_A": 2.13, "bader_charge_e": -1.37}}, "mean_anion_shifts_from_fluorite_A": {"tetragonal_along_a": 0.304, "polar_along_c": -0.146, "antipolar_along_c": 0.153}, "mean_stress_in_the_plane_GPa": 3.9}, "gap_eV": {"r²SCAN+rVV10": 4.23, "HSE06": 5.34}}}, "across the cation planes": {"motion": "The threefold oxygens go on through a plane of cations, by the Pbcm structure. That moves charge the opposite way to the other two routes.", "barrier_meV_per_formula_unit": {"r²SCAN+rVV10": 177.2, "r²SCAN": 183.4, "PBEsol": 169.3, "LDA": 174.5, "HSE06": 194.7}, "polarisation_uC_per_cm2": {"r²SCAN+rVV10": 72.3, "r²SCAN": 73.2, "PBEsol": 71.7, "LDA": 72.1}, "steepest_slope_as_a_field_there_and_back_MV_per_cm": {"r²SCAN+rVV10": [21.9, 16.0], "r²SCAN": [22.0, 16.3], "PBEsol": [21.5, 15.8], "LDA": [22.7, 16.7]}, "reversed_state's_energy_meV_per_formula_unit": {"r²SCAN+rVV10": 25.8, "r²SCAN": 25.2, "PBEsol": 22.8, "LDA": 25.8}, "r²SCAN+rVV10": {"polarisation_normal_to_the_film_uC_per_cm2": 41.1, "anions'_mean_travel_against_the_cations_A": 0.794, "effective_charge_of_an_anion_over_that_travel_e": -2.0, "images": {"charge_switched_uC_per_cm2": [0.0, 8.4, 20.0, 33.2, 51.2, 71.9, 93.3, 111.2, 125.4, 136.4, 144.7], "energy_meV_per_formula_unit": [0.0, 10.1, 54.2, 112.7, 160.3, 177.0, 163.4, 118.3, 70.5, 38.7, 25.8], "largest_force_left_eV_per_A": 0.06}}, "top": {"r²SCAN+rVV10": {"a_b_c_A": [5.311, 5.029, 5.068], "angles_deg": [92.6, 91.4, 91.4], "volume_per_cation_site_A3": 33.78, "by_element": {"Mg": {"coordination": 4.8, "bond_A": 2.087, "bader_charge_e": 1.77}, "Hf": {"coordination": 6.2, "bond_A": 2.127, "bader_charge_e": 2.71}, "Zr": {"coordination": 6.0, "bond_A": 2.129, "bader_charge_e": 2.67}, "O": {"coordination": 3.1, "bond_A": 2.118, "bader_charge_e": -1.36}}, "mean_anion_shifts_from_fluorite_A": {"tetragonal_along_a": 0.321, "polar_along_c": 0.604, "antipolar_along_c": 0.614}, "mean_stress_in_the_plane_GPa": 6.4}, "gap_eV": {"r²SCAN+rVV10": 3.59, "HSE06": 4.67}}}}, "easiest_uniform_route": {"r²SCAN+rVV10": "by the tetragonal structure", "r²SCAN": "by the tetragonal structure", "LDA": "by the tetragonal structure", "HSE06": "by the tetragonal structure"}, "lowest_free_path_found": {"search": "PET-MAD relaxed 14 paths, towards 3 reversed states. The one that was kept, by its r²SCAN+rVV10 top, began as the route by the tetragonal structure, taken as a moving front. It has 2 high summits in PET-MAD, of which r²SCAN+rVV10 refined 1.", "barrier_meV_per_formula_unit": {"r²SCAN+rVV10": 13.6, "r²SCAN": 12.6, "PBEsol": 13.1, "LDA": 12.3, "HSE06": 14.3}, "r²SCAN+rVV10": {"barrier_eV_per_cell": 0.44, "barrier_over_the_lowest_uniform_one": 0.7, "rows_of_oxygen_at_the_top": {"under a fifth of the way": 4, "on their way": 4, "over four fifths of the way": 0}}, "top": {"r²SCAN+rVV10": {"a_b_c_A": [5.224, 5.103, 5.094], "angles_deg": [91.4, 92.1, 91.6], "volume_per_cation_site_A3": 33.9, "by_element": {"Mg": {"coordination": 4.7, "bond_A": 2.062, "bader_charge_e": 1.77}, "Hf": {"coordination": 6.3, "bond_A": 2.115, "bader_charge_e": 2.72}, "Zr": {"coordination": 6.5, "bond_A": 2.155, "bader_charge_e": 2.69}, "O": {"coordination": 3.3, "bond_A": 2.134, "bader_charge_e": -1.37}}, "mean_anion_shifts_from_fluorite_A": {"tetragonal_along_a": 0.287, "polar_along_c": 0.116, "antipolar_along_c": 0.119}, "mean_stress_in_the_plane_GPa": 3.7}, "gap_eV": {"r²SCAN+rVV10": 4.28, "HSE06": 5.4}}}, "changes": {"from": "Hf0.5Zr0.5O2 with Mg on 6.25% of the cation sites and compensating vacancies on 3.12% of the O sites, as a (111) film at 0% biaxial strain", "the barrier to uniform reversal by the tetragonal structure, in meV per formula unit": {"r²SCAN": -12.6, "HSE06": -14.3, "methods_agree_on_the_sign": "yes"}, "the barrier to uniform reversal with the layers changing roles, in meV per formula unit": {"r²SCAN+rVV10": -12.3, "r²SCAN": -13.8, "PBEsol": -13.3, "HSE06": -13.8, "methods_agree_on_the_sign": "yes among these, but there is no value in LDA", "note": "The other case's record lists a doubt on this."}, "the barrier to uniform reversal across the cation planes, in meV per formula unit": {"r²SCAN+rVV10": 15.0, "r²SCAN": 12.9, "PBEsol": 9.7, "LDA": 12.6, "HSE06": 11.5, "methods_agree_on_the_sign": "yes"}, "the barrier on the lowest free path found, in meV per formula unit": {"r²SCAN+rVV10": -12.8, "r²SCAN": -14.0, "PBEsol": -11.2, "LDA": -8.4, "HSE06": -9.8, "methods_agree_on_the_sign": "yes"}, "the polarisation that reverses by the tetragonal structure, in μC/cm²": {"r²SCAN+rVV10": -4.3, "r²SCAN": -4.7, "PBEsol": -4.2, "LDA": -4.1, "methods_agree_on_the_sign": "yes"}, "the polarisation that reverses across the cation planes, in μC/cm²": {"r²SCAN+rVV10": 2.9, "r²SCAN": 3.2, "PBEsol": 2.8, "LDA": 2.7, "methods_agree_on_the_sign": "yes"}}, "r²SCAN+rVV10_structure_at_the_top_by_the_tetragonal_structure": {"cell_A": [[10.452, -0.081, -0.179], [-0.197, 10.212, -0.179], [-0.197, -0.081, 10.179]], "fractional_positions": {"Mg": "0.0213 0.0418 0.9911; 0.2313 0.4873 0.2802", "Hf": "0.0076 0.0112 0.4998; 0.9861 0.2452 0.7543; 0.0098 0.4977 0.5037; 0.9825 0.7323 0.2675; 0.2576 0.2436 0.5135; 0.2517 0.7450 0.4842; 0.4867 0.2681 0.2730; 0.4918 0.2496 0.7661; 0.4994 0.5104 0.0180; 0.5124 0.5096 0.5140; 0.4969 0.7397 0.2684; 0.7317 0.0017 0.7536; 0.7604 0.2301 0.0000; 0.7579 0.2365 0.4955; 0.7473 0.7335 0.0175", "Zr": "0.9934 0.2444 0.2486; 0.0178 0.5148 0.0060; 0.0068 0.7442 0.7393; 0.2539 0.0126 0.2589; 0.2452 0.9973 0.7526; 0.2612 0.2543 0.0127; 0.2394 0.5042 0.7539; 0.2563 0.7478 0.9958; 0.4973 0.0062 0.0153; 0.5096 0.0087 0.5030; 0.4936 0.7405 0.7564; 0.7452 0.9960 0.2448; 0.7459 0.4868 0.2561; 0.7463 0.4938 0.7659; 0.7581 0.7467 0.5131", "O": "0.1491 0.1236 0.1338; 0.1118 0.1290 0.3821; 0.1420 0.1295 0.6335; 0.1119 0.1674 0.8817; 0.0787 0.3995 0.1614; 0.1584 0.3837 0.4288; 0.0746 0.3983 0.6704; 0.1818 0.4182 0.9310; 0.1147 0.6898 0.1178; 0.1045 0.6204 0.3761; 0.1474 0.6359 0.6214; 0.1126 0.6337 0.8671; 0.1465 0.8710 0.3560; 0.0931 0.8846 0.6277; 0.1296 0.8919 0.8921; 0.4057 0.1290 0.1418; 0.3614 0.1223 0.3903; 0.3974 0.1097 0.6387; 0.3527 0.1129 0.8905; 0.3358 0.3643 0.1761; 0.4114 0.3572 0.4334; 0.3245 0.3427 0.6811; 0.4215 0.3520 0.9226; 0.3925 0.6403 0.1238; 0.3617 0.6188 0.3813; 0.3937 0.6072 0.6348; 0.3621 0.6169 0.8802; 0.3242 0.8907 0.1235; 0.4005 0.8707 0.3867; 0.3344 0.8534 0.6426; 0.4075 0.8650 0.8882; 0.6528 0.1202 0.1227; 0.6085 0.1305 0.3758; 0.6441 0.1366 0.6288; 0.6035 0.1210 0.8782; 0.5826 0.3923 0.1584; 0.6543 0.3837 0.4064; 0.5765 0.3981 0.6679; 0.6670 0.3784 0.9064; 0.6415 0.6297 0.1483; 0.6094 0.6357 0.3958; 0.6501 0.6344 0.6461; 0.6055 0.6263 0.8953; 0.5853 0.8786 0.1515; 0.6616 0.8872 0.4029; 0.5869 0.8861 0.6494; 0.6837 0.8830 0.9069; 0.8999 0.1116 0.1240; 0.8603 0.1113 0.3754; 0.8917 0.1129 0.6217; 0.8606 0.1137 0.8720; 0.8282 0.3419 0.1559; 0.9039 0.3587 0.3982; 0.8253 0.3543 0.6506; 0.9128 0.3750 0.8960; 0.8825 0.5977 0.1354; 0.8566 0.6168 0.3833; 0.8978 0.6118 0.6286; 0.8647 0.6498 0.8845; 0.8558 0.8533 0.1503; 0.9083 0.8551 0.4153; 0.8432 0.8567 0.6812"}}, "run_times": ["tighter r²SCAN+rVV10 relaxations of the phases in our DFT code, 6 runs (94 atoms): 65 to 104 s each on 8 vCPUs (AMD EPYC 9755, Intel Xeon).", "one route's r²SCAN+rVV10 relaxations and elastic bands in our DFT code, with starts and steps from PET-MAD, 4 runs (94 atoms): 731 to 1,329 s each on 8 vCPUs (AMD EPYC 9755).", "a search for paths with PET-MAD, and its r²SCAN+rVV10 saddles in our DFT code, 2 runs (94 atoms): 1,014 to 1,420 s each on 16 vCPUs (AMD EPYC 9755, Intel Xeon 6975P-C).", "r²SCAN+rVV10 single points in our DFT code, with a search for lower electronic states and Bader charges (94 atoms): 1,615 s on 8 vCPUs (AMD EPYC 9755).", "the phases, bands and saddle relaxed again in r²SCAN, in our DFT code, with steps from PET-MAD (94 atoms): 2,379 s on 8 vCPUs (AMD EPYC 9755).", "tighter r²SCAN relaxations of the phases in our DFT code (94 atoms): 390 s on 8 vCPUs (AMD EPYC 9755).", "r²SCAN single points in our DFT code, with a search for lower electronic states (94 atoms): 844 s on 8 vCPUs (AMD EPYC 9755).", "the phases, bands and saddle relaxed again in PBEsol, in our DFT code, with steps from PET-MAD (94 atoms): 1,207 s on 8 vCPUs (AMD EPYC 9755).", "tighter PBEsol relaxations of the phases in our DFT code (94 atoms): 234 s on 8 vCPUs (AMD EPYC 9755).", "PBEsol single points in our DFT code, with a search for lower electronic states (94 atoms): 186 s on 8 vCPUs (AMD EPYC 9755).", "the phases, bands and saddle relaxed again in LDA, in our DFT code, with steps from PET-MAD (94 atoms): 2,055 s on 8 vCPUs (AMD EPYC 9755).", "tighter LDA relaxations of the phases in our DFT code (94 atoms): 204 s on 8 vCPUs (AMD EPYC 9755).", "LDA single points in our DFT code, with a search for lower electronic states (94 atoms): 240 s on 8 vCPUs (AMD EPYC 9755).", "HSE06 single points in our DFT code, with a search for lower electronic states, 2 runs (94 atoms): 22 to 74 s each on one H100.", "r²SCAN+rVV10 single points in our DFT code, with a search for lower electronic states and Berry phases (94 atoms): 2,473 s on 8 vCPUs (AMD EPYC 9755).", "r²SCAN single points in our DFT code, with a search for lower electronic states and Berry phases (94 atoms): 2,126 s on 8 vCPUs (AMD EPYC 9755).", "PBEsol single points in our DFT code, with a search for lower electronic states and Berry phases (94 atoms): 688 s on 8 vCPUs (AMD EPYC 9755).", "LDA single points in our DFT code, with a search for lower electronic states and Berry phases (94 atoms): 617 s on 8 vCPUs (AMD EPYC 9755)."]}